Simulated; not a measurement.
{"formula": "In2Te2S", "space_group": "I4_1md", "property": "Bader charges", "method": {"name": "r²SCAN+rVV10, with Bader's analysis of the density", "program": "our DFT code", "known_error": "In our tests on over 100 crystals, our DFT code's and VASP's mean charges of an element differed by 0.01 e in the median, and by about 0.3 e at most, in perchlorates, where our DFT code's match a calculation with all the electrons."}, "notes": ["A Bader charge is not an oxidation state: in a salt it's usually smaller, and in an alloy it also counts how the atoms share the space.", "Our own script averages the atoms' charges, and gives any maximum of the density on a bond between two like atoms of a non-metal or metalloid to those atoms.", "The values leave out spin–orbit coupling.", "The remaining notes are on the crystal's structure and ground state.", "The gap in r²SCAN+rVV10 is typically 20 to 30% too narrow, by our tests."], "values": {"mean_charges_e": {"In": 0.97, "Te": -0.53, "S": -0.88}, "mean_basin_volumes_Å3": {"In": 23.4, "Te": 45.7, "S": 42.6}}, "structure": {"cell": {"a": 7.837, "c": 12.942}, "sites": [["In", "8b", 0, 0.2445, 0], ["Te", "8b", 0, 0.2363, 0.2163], ["S", "4a", 0, 0, 0.6443]], "relaxed_in": "r²SCAN+rVV10", "starting_structure": "a calculated one from the Alexandria database"}, "ground_state": {"method": "r²SCAN+rVV10", "program": "our DFT code", "energy_above_hull_meV_per_atom": 126, "magnetic_order": "none"}, "notes_on_the_results": {"notes": ["The basins leave out 9% of the cell, where the density is under 0.001 electrons per bohr³.", "The remaining notes are on the crystal's structure and ground state.", "Another structure of this formula, one from Alexandria in space group C2/m, lies 61 meV per atom below the crystal."]}, "run_times": {"this_property": ["Our DFT code, r²SCAN+rVV10 single point with Bader charges (10 atoms, 5×5×5 k-mesh): 35 s on 4 vCPUs (AMD EPYC)."]}}